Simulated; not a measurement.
{"formula": "Ce2SnAt2", "space_group": "R-3m", "property": "refractive index and optical absorption", "method": {"name": "r²SCAN+rVV10 by independent particles, moved to HSE06's gap, without excitons, local fields, phonons or spin–orbit coupling", "program": "dft", "known_error": "We have no test on magnets, and in our tests on 54 other crystals with direct gaps over 1.2 eV, it missed the refractive index measured below the gap by 3% on average."}, "notes": ["In a magnet one shift for all transitions is crude, and those within an ion's own shell, which colour many such crystals, are missing. Local fields would lower the index and the absorption most for light polarised perpendicular to its layers. In our tests on four layered semiconductors, that index less the one within the layers was 0.2 to 0.6 too high, so a large birefringence may be half the real one, and a small one many times too small or of the wrong sign. With At, spin–orbit coupling could lower the edge by anything from almost nothing to about 1.2 eV, and no value from this spectrum is corrected for that. If p, d or f levels of At form a band edge, spin–orbit coupling mixes them, which can brighten a weak or forbidden transition, though not one that parity forbids, and can shrink the spread between polarisations. r²SCAN+rVV10 misplaces the f levels of Ce, so the transitions from or to them are unreliable.", "Spin–orbit coupling, which is left out, splits a partly filled f shell, and may change the gap and this spectrum markedly.", "The onsets share the error of HSE06's gap. We have no test on such magnets, and in our tests on 44 magnetic insulators of 3d metals HSE06 missed the measured gap by 0.7 eV on average.", "The remaining notes are on the crystal's structure and ground state.", "Nearly all the compounds of At from which the hull is built are copies of like elements' compounds, so a missing competing phase is likelier than usual.", "r²SCAN leaves the 4f electron of trivalent Ce at the Fermi level, which can make an insulator a metal. A partly filled 4f shell has several states in r²SCAN, and a calculation can end in one that is up to 0.1 eV per atom above the lowest. Spin–orbit coupling, left out unless a result names it, is strong in At. In our r²SCAN tests it raised four astatides' formation energies by 0.2 eV per At atom, lowered KAtF₄'s by as much, and narrowed the astatides' gaps by up to 0.9 eV.", "Beside the open 4f shell of trivalent Ce, Eu or Yb, the gap in r²SCAN+rVV10 usually opens at the 4f levels, and was 4 to 8 times too narrow in our tests on five oxides.", "With spin–orbit coupling a gap in r²SCAN+rVV10 is usually too narrow, so it needn't be nearer the real one than the gap without.", "r²SCAN+rVV10 can choose the wrong magnetic order, or give one to a crystal that really has none."], "caution": "Some of these results are doubtful; see the notes after them.", "structure": {"cell": {"a": 4.593, "c": 33.262}, "sites": [["Ce", "6c", 0, 0, 0.3867], ["Sn", "3a", 0, 0, 0], ["At", "6c", 0, 0, 0.2175]], "relaxed_in": "r²SCAN+rVV10", "starting_structure": "a guess, made by putting other elements into another crystal's structure, with its cell estimated from like compounds, by learned potentials and a fit to DFT's volumes"}, "values": {"refractive_index_at_long_wavelengths": 3.62, "electronic_permittivity": 13.2, "refractive_index_at_589_nm": 2.32, "refractive_index_at_589_nm_by_polarisation": {"across c": 2.03, "along c": 2.9}, "birefringence_at_long_wavelengths": 0.81, "birefringence_at_589_nm": 0.89, "abbe_number": null, "onset_of_direct_absorption_at_1_per_μm_eV": 0.58, "onset_above_band_gap_eV": 0.07, "onset_of_direct_absorption_at_10_per_μm_eV": 0.74, "direct_absorption_at_589_nm_per_μm": 22, "efficiency_of_an_ideal_solar_cell_0.5_μm_thick_by_direct_absorption_percent": 14.4}, "ground_state": {"method": "r²SCAN+rVV10", "program": "dft", "energy_above_hull_meV_per_atom": 0, "magnetic_order": "antiferromagnetic", "kind_of_order_is_decided_in_this_method": false}, "notes_on_the_results": {"notes": ["Every transition is moved up by 0.06 eV, which makes the least direct gap 0.52 eV, as in HSE06. That is also its band gap, to within 0.02 eV. The spectrum's run in the DFT code moved the transitions up by 0.01 eV, and our own script moved them from there to HSE06's direct gap, keeping their dipoles and finding the change in ε₁ by the Kramers–Kronig relation.", "The transition across r²SCAN+rVV10's least direct gap is weak: its Kane energy 2|p|²/m is 0.06 eV, as a mean over polarisations (0.09 across c and 0.00 along c). That is summed over the 2 transitions within about 0.03 eV of the lowest. The first transition at that point whose mean Kane energy is 1 eV or more lies 0.10 eV higher.", "Some polarisation reaches 1 per μm at 0.55 eV, and at 1.07 eV all of them do, a spread of 0.53 eV. By axis, it is first reached at 0.56 eV across c and 1.07 eV along c.", "Up to 8 eV, the mean ε₂, smoothed by 0.1 eV, has peaks of 11 at 0.8 eV, 7.2 at 1.8 eV, 7.7 at 3.9 eV and 9.9 at 5.7 eV.", "Light of 589 nm lies above the direct gap, so the index there is the real part of a complex one, which we haven't tested and which can change fast with the wavelength. The mean index doesn't rise from 656 nm to 486, where it is 2.76 and 2.45, so it has no Abbe number.", "The mean indices, the absorption, its onsets and the efficiency are from n and k averaged over the three principal polarisations, whose permittivities are the eigenvalues of the complex tensor. The electronic permittivity is the mean of those eigenvalues in the static limit, and so needn't be the mean index squared. At 589 nm the three polarisations have indices of 2.01, 2.04 and 2.90, and coefficients 4πk/λ of 20, 20 and 26 per μm. Where the polarisations differ much, a real film or powder can be far from their mean, depending on its grains' size and orientation.", "Sunlight (AM1.5G) offers 66.7 mA/cm² above the band gap of 0.50 eV, of which a film 500 nm thick on a mirror, with no reflection at its front, absorbs 64.1. With only the radiative loss of a perfect absorber with that gap, a film's efficiency would be 14.4%.", "The order of its spins splits polarisations that the given structure makes alike, so the spread of the onsets is unsure, and the birefringence may owe something to that order.", "The HSE06 gap to which the spectrum is moved is itself unsure. Another state of the electrons lies only 0.5 meV per atom above the one that is taken, and has other magnetic moments and a gap of about 0.4 eV, so the shift hangs on a very small difference in energy.", "The remaining notes are on the crystal's structure and ground state.", "One compound that might be among its lowest competing phases, Ce₁₁Sn₁₀ (structure by analogy, space group I4/mmm, with 42 atoms in its primitive cell), went uncalculated, so the energy above the hull may be too low.", "The magnetic order is undecided, since the states that were compared may fill their orbitals differently.", "A run with spin–orbit coupling can settle in several states, so it was started both afresh and from the saved density of a run without the coupling. The start from the density gives the values with the coupling, since it ended 156 meV per Ce atom below the fresh start, which had no gap, or one under 0.05 eV. These starts can't rule out a still lower state. Each run that read the density was on the DFT code, and its time includes a repeat of the run that saved it."]}, "run_times": {"this_property": ["HSE06 single point with band energies, with its SCF unconverged (10 atoms, 18 k-points, bands at 7 k-points, spin-polarised): 2.5 min on 16 vCPUs (Intel Xeon).", "HSE06 single point with band energies, 2 runs (10 atoms, 18 k-points, bands at 7 k-points, spin-polarised): 10 to 15 min each on 16 vCPUs (Intel Xeon).", "PBEsol+U single point, 2 runs (10 atoms, 8 k-points, spin-polarised): 20 s to 2.9 min each on 4 vCPUs (Intel Xeon).", "PBEsol+U search for the lowest filling of the orbitals (10 atoms, 8 k-points, spin-polarised, light settings): 6.7 min on 4 vCPUs (Intel Xeon).", "r²SCAN+rVV10 single point with independent-particle optics, 2 runs (10 atoms, 96 k-points, spin-polarised): 59 s (1 k-point for the optics, 63 empty bands) and 16 min (116 empty bands, k·p interpolation between the k-points) on 16 vCPUs (AMD EPYC).", "Together these used 12 vCPU-hours.", "Of these, the runs added for an absorption spectrum (methods run: r²SCAN+rVV10) used 4.5 vCPU-hours.", "A calculation may also rest on runs that weren't added for it."]}}